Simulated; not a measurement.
{"formula": "CaAl2Ge2O8", "space_group": "P-3", "property": "surface energy and band edges", "of": {"face": "(1 0 -1 1)", "termination": "O, with Al at 0.17 Å beneath it as cut"}, "method": {"name": "r²SCAN on a slab, with HSE06 for the band edges that are marked so", "program": "dft", "known_error": "In our tests on ten faces, ionisation energies were on average 0.4 eV off in HSE06 and 0.8 in r²SCAN, and up to 1.1 and 1.7 too low (MgO), and seven faces' affinities 0.3 and 0.4 eV off on average, and up to 0.9 and 1.2; the surface energy is untested."}, "notes": ["The cut parts groups that share a corner in the crystal, and leaves the bridging O on only one of them. Such a face may bond again in a way that wasn't found, and lie much lower.", "The band edges are the crystal's own, and leave out the face's states in the gap.", "The cut breaks 4.4 Al–O (1.77 Å) and 4.4 Ca–O (2.41 Å) bonds per nm², for the two new faces together.", "The slab is bare and stoichiometric. A learned potential (PET-OMat) chose its cut and starting positions, from which r²SCAN relaxed it, with its middle held. A reconstruction may have been missed.", "The remaining notes are on the crystal's structure and ground state.", "The gap in r²SCAN is typically 20 to 30% too narrow, by our tests."], "caution": "Some of these results are doubtful; see the notes after them.", "values": {"surface_energy_J_per_m2": 0.95, "ionisation_energy_eV": 8.1, "electron_affinity_eV": 3.6, "ionisation_energy_hse06_eV": 8.96, "electron_affinity_hse06_eV": 3.29, "gap_at_face_eV": 3.67, "filled_surface_states_above_valence_top_eV": 0.83, "tensile_surface_stress_averaged_over_directions_N_per_m": 0.4, "outer_atoms_move_out_from_slab_middle_A": {"O": -0.16}}, "structure": {"cell": {"a": 5.232, "c": 7.496}, "sites": [["Ca", "1a", 0, 0, 0], ["Al", "2d", "1/3", "2/3", 0.2737], ["Ge", "2d", "1/3", "2/3", 0.727], ["O", "2d", "1/3", "2/3", 0.5005], ["O", "6g", 0.0009, 0.3747, 0.8121]], "relaxed_in": "r²SCAN", "starting_structure": "a calculated one, made by putting other elements into a structure from the Materials Project or the Crystallography Open Database and relaxing it with the learned potential PET-OMat", "slab": {"atoms": 65, "thickness_A": 19.4, "surface_cell": {"a": 5.23, "b": 9.14, "gamma": 73.4}}}, "ground_state": {"method": "r²SCAN", "program": "dft", "energy_above_hull_meV_per_atom": 42, "magnetic_order": "none"}, "notes_on_the_results": {"notes": ["Relaxing moves Al atoms by up to 1.1 Å, so the values are of a face that has rearranged, and may no longer end as it was cut."]}, "run_times": {"this_property": ["The learned potential PET-OMat, first guess at the structure, which DFT may not use (13 atoms): 11 s on 4 vCPUs (Intel Xeon).", "The learned potential PET-OMat, screening and relaxations of candidate slabs, 3 runs (at most 128 atoms): from 2.6 min (1 face) to 8.6 min (13 faces) on 16 vCPUs (AMD EPYC), summing to 17 min.", "r²SCAN relaxation in a fixed cell, 3 runs (cell with vacuum): from 15 s (39 atoms, 8 k-points, 6 steps) to 69 s (78 atoms, 4 k-points, 10 steps) on 16 vCPUs (AMD EPYC), summing to 1.9 min.", "r²SCAN single point, 4 runs: from 9 s (13 atoms, 84 k-points) to 50 s (39 atoms, 12 k-points, cell with vacuum) on 4 vCPUs, summing to 1.8 min.", "r²SCAN single point, 2 runs: 10 s (26 atoms, 54 k-points) and 20 s (78 atoms, 9 k-points, cell with vacuum) on 16 vCPUs.", "r²SCAN relaxation in a fixed cell, 3 runs (cell with vacuum): from 27 s (65 atoms, 8 k-points, 7 steps) to 59 s (130 atoms, 4 k-points, 7 steps) on 16 vCPUs (AMD EPYC), summing to 2.0 min.", "r²SCAN single point, 6 runs (cell with vacuum): from 12 s (39 atoms, 6 k-points) to 90 s (130 atoms, 9 k-points) on 16 vCPUs, summing to 3.3 min.", "r²SCAN single point with band energies, 3 runs (cell with vacuum): from 39 s (65 atoms, 12 k-points, bands at 22 k-points) to 1.9 min (130 atoms, 9 k-points, bands at 14 k-points) on 16 vCPUs (AMD EPYC), summing to 3.3 min.", "r²SCAN single point with band energies, 2 runs (13 atoms, bands at 1 k-point): 5 s (24 k-points) and 6 s (48 k-points) on 4 vCPUs (AMD EPYC).", "HSE06 single point with band energies (13 atoms, 24 k-points, bands at 1 k-point): 14 s on 16 vCPUs (AMD EPYC).", "HSE06 single point, 3 runs (cell with vacuum): from 50 s (39 atoms, 6 k-points) to 1.7 min (78 atoms, 4 k-points) on 16 vCPUs (AMD EPYC), summing to 3.7 min.", "Together these used 8.7 vCPU-hours.", "These runs were for 3 cuts of its faces together."]}}